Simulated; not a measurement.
{"formula": "CaCO3", "space_group": "P2_1", "property": "spin–orbit splittings at the band edges", "method": {"name": "r²SCAN with spin–orbit coupling", "program": "dft", "known_error": "In our tests on 11 semiconductors with no atom heavier than tellurium, r²SCAN's split-off energies were typically 5% under the measured ones (in Carrier and Wei, arXiv:cond-mat/0403409), while its gaps are usually too narrow, and its spin splittings have had only one test against measurement (Sakano et al., arXiv:1205.3005)."}, "notes": ["The bands, and so the gap, were made self-consistent with spin–orbit coupling, with no atom moved.", "Coordinates of k are in the reciprocal axes of the conventional cell.", "The remaining notes are on the crystal's structure and ground state.", "The gap in r²SCAN is typically 20 to 30% too narrow, by our tests."], "values": {"r²SCAN_gap_without_the_coupling_eV": 5.62, "r²SCAN_gap_with_the_coupling_eV": 5.62, "valence_top_at": "zone-boundary point k = (0.5, 0, −0.5)", "conduction_bottom_at": "near k = (0.18, 0, 0.16)", "valence_spin_splitting_meV": 0, "valence_spin_splitting_coefficient_α_eV_Å": "under 0.05", "conduction_spin_splitting_meV": 1}, "structure": {"cell": {"a": 3.941, "b": 4.959, "c": 6.351, "beta": 106.95}, "sites": [["Ca", "2a", 0.1787, 0, 0.2692], ["C", "2a", 0.24, 0.0162, 0.7542], ["O", "2a", 0.0635, 0.0739, 0.8885], ["O", "2a", 0.3273, 0.7726, 0.7289], ["O", "2a", 0.3084, 0.2076, 0.6337]], "relaxed_in": "r²SCAN", "starting_structure": "a calculated one from the Alexandria database"}, "ground_state": {"method": "r²SCAN", "program": "dft", "energy_above_hull_meV_per_atom": 15, "magnetic_order": "none"}, "notes_on_the_results": {"notes": ["Without the coupling, neither edge is a threefold level that lies clear of the other bands, so no split-off energy is given.", "Spins at the valence edge: the band's two branches lie within 1 meV of each other. Near the zone-boundary point k = (0.5, 0, −0.5) they have no splitting that is linear in k, or one with a coefficient under 0.05 eV Å. The fit gives about 0.011, which is too small to be resolved here.", "Spins at the conduction edge: the band's two branches lie within 1 meV of each other. The edge is a valley away from the k-points at which time reversal makes them meet, so it has no linear coefficient.", "The remaining notes are on the crystal's structure and ground state.", "The crystal lies 15 meV per atom above another structure of this formula, a measured one (COD 9000965) in space group R-3c."]}, "run_times": {"this_property": ["r²SCAN+SOC single point with band energies (10 atoms, 72 k-points, with a search for the band edges over many further k-points): 23 s on 16 vCPUs (Intel Xeon)."]}}